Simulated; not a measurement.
{"formula": "Mg2RhIrO6", "space_group": "R3", "property": "plasma frequency and Fermi velocity", "method": {"name": "r²SCAN", "program": "The DFT code and BoltzTraP2 26.3.1", "known_error": "In our tests on 28 metals, its plasma frequencies missed the measured ones by 13% in the median and were mostly too high, most of all in the magnets Fe and FeSn, at 1.7 and 2.6 times the measured."}, "notes": ["BoltzTraP2 interpolated the bands from 980 irreducible k-points. The sums over the Fermi surface are at 300 K, without spin–orbit coupling. The plasma frequency is Drude's, unscreened. All electrons are taken to have one mean free path λ, which isn't calculated. Correlations that make electrons heavier are left out.", "These are the figures of the magnetic order that is given, and can change much with that order.", "The remaining notes are on the crystal's structure and ground state.", "Without a U, r²SCAN can turn an insulating oxide or halide with moments into a metal.", "The magnetic orders were compared without spin–orbit coupling, which is strong on Ir, and can change which is lowest.", "r²SCAN can give a metal moments that are too large, or that the real one lacks, and can choose the wrong order."], "caution": "Some of these results are doubtful; see the notes after them.", "structure": {"cell": {"a": 5.107, "c": 13.732}, "sites": [["Mg", "3a", 0, 0, 0], ["Mg", "3a", 0, 0, 0.4987], ["Rh", "3a", 0, 0, 0.2007], ["Ir", "3a", 0, 0, 0.7003], ["O", "9b", 0.0314, 0.3464, 0.7744], ["O", "9b", 0.0361, 0.679, 0.2759]], "relaxed_in": "r²SCAN", "starting_structure": "a calculated one from the Alexandria database"}, "values": {"plasma_frequency_eV": 1.46, "rms_fermi_velocity_1e5_m_per_s": 1.71, "resistivity_times_mean_free_path_1e-16_ohm_m2": 42.8, "lowest_plasma_frequency_eV": 1.38, "highest_plasma_frequency_eV": 1.61, "resistivity_times_mean_free_path_along_best_axis_1e-16_ohm_m2": 36.1, "resistivity_times_mean_free_path_along_worst_axis_1e-16_ohm_m2": 47.2, "spin_polarisation_of_current_percent": -100}, "ground_state": {"method": "r²SCAN", "program": "dft", "energy_above_hull_meV_per_atom": 90, "magnetic_order": "ferromagnetic"}, "notes_on_the_results": {"notes": ["The plasma frequency is 1.38 eV in the ab plane and 1.61 along c, with a root mean square of 1.46.", "The resistivity times λ is 47.2 × 10⁻¹⁶ Ω m² in the ab plane and 36.1 along c, with a harmonic mean of 42.8.", "The mean plasma frequency is 0.01 eV for the majority spin and 1.46 eV for the minority spin, which add in squares. In these sums the two spins have 0.00 and 0.29 states per eV and atom. With one relaxation time, the current's spin polarisation is 100%, in favour of the minority spin.", "In this method it has few carriers, whose number rests on a slight overlap of the bands, so these figures are only rough.", "The remaining notes are on the crystal's structure and ground state.", "The Rh and Ir ions lie on a symmetry axis and, by a rough count from the net moment, may have their d level partly filled, and no run started from a Jahn–Teller distortion that alternates from ion to ion. So r²SCAN could have missed a gap that needs such a distortion, or an order of the orbitals or charges.", "Spin–orbit coupling takes the ground state's density of states at the Fermi level from 0.29 to 0.16 per eV per atom."]}, "run_times": {"this_property": ["r²SCAN single point with band energies, 5 runs (10 atoms, 1,024 k-points, spin-polarised): from 22 s (bands at 125 k-points) to 37 s (bands at 980 k-points) on 16 vCPUs (AMD EPYC), summing to 2.6 min.", "BoltzTraP2, band interpolation and Boltzmann transport, 3 runs (10 atoms, 7 bands): from 7 s (125 irreducible k-points) to 12 s (980 irreducible k-points) on 4 vCPUs (AMD EPYC), summing to 26 s.", "Together these used 43 vCPU-minutes."]}}